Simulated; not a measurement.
{"layers_of": "tmeda", "formula": "C6H16N2", "series": "Only the coverage changes.", "abbreviations": {"tmeda": "tetramethylethylenediamine, C6H16N2"}, "face": "NiSi(010)", "about": "Part of a network of reactions for the thermal atomic layer deposition of NiSi on itself. The slab was cut from the crystal at rev-vdW-DF2's lattice (a = 5.156, b = 3.364, c = 5.600 Å), and is 6.7 Å thick, with its lowest 40% of atoms held and Ni and Si outermost. In rev-vdW-DF2 its surface energy is 16% above that of the lowest face that was tried, (111), at chemical potentials midway between those of the film's equilibria with its two neighbouring solids. In rev-vdW-DF2's tests of this slab with Cl, CO and an adatom, a finer k-mesh than the energies' moved an energy of adsorption by up to 0.01 eV (0.9%), a wider cell (where the site was the same) by 0.05 eV (3.9%), and more held layers by 0.03 eV (2.3%), where the percentages are of those energies' mean size. Large adsorbates in the wide cell also shift the top atoms sideways, by up to 0.5 Å, which those tests don't cover. ", "method": "Plane-wave PAW DFT in our DFT code. rev-vdW-DF2 made the structures and vibrations, from starts that learned potentials proposed, and r²SCAN+rVV10, optB88-vdW and RPBE are single points on those structures. optB88-vdW is close kin to rev-vdW-DF2, so their agreement shows little. RPBE has no dispersion, so it binds large fragments too weakly, to the slab and to each other. A star marks what is adsorbed. Energies are electronic, with no zero-point energy unless they say so. PET-MAD ran with D3 dispersion. The slab is Ni60Si60, with its lowest 48 atoms held, in a cell of 1.73 nm² by 27.5 Å, with a dipole correction. Its k-mesh is 2×2 shifted for structures and 3×3 shifted for energies, which are extrapolated from a Gaussian smearing of 0.2 eV. Each energy had a search for lower electronic states. rev-vdW-DF2's also tested for a magnet, and the other methods have spin only where it found one. Each layer is the lowest that was found with every copy whole and touching the slab, and with no atom of the slab over about 1.8 Å from its site. It has to repeat with the cell, so an order that doesn't fit is missed. Copies may not come within bonding distance, of about 1.25 single bonds, except by metal, Si or B atoms, or as bare P. Nothing here tests a layer against breaking up, or against a compound of the film. The cell holds only a few copies, and some counts can't pack evenly in it. So where the binding jumps, and by how much, depends on the cell as well as on the ligand. ", "known_errors": ["Against 9 binding energies of H, O and small molecules on Ru, Rh and Ir, derived from measurements, the mean absolute error was 0.33 eV (29% of the mean size) in rev-vdW-DF2, 0.49 (43%) in r²SCAN+rVV10, 0.33 (29%) in optB88-vdW and 0.29 (25%) in RPBE. In rev-vdW-DF2, all of them were too strong. RPBE's error is mostly that of NH₃ and two alkanes, which it binds too weakly or not at all. In rev-vdW-DF2, 7 differences between them of over 0.2 eV (0.61 on average) were 25% off, and 100% had the right sign. So rev-vdW-DF2 missed our pass mark (0.2 eV and 25%, with differences under 50% off and 85% right in sign). Trends between faces are barely tested. No measured case had a halogen, a precursor or a large ligand, or was on Mo or a compound.", "Against the 7 densest layers seen in vacuum on Ru and Rh, the mean absolute error was 0.10 of a layer (17% of the mean size) in rev-vdW-DF2, 0.14 (23%) in r²SCAN+rVV10, 0.10 (17%) in optB88-vdW and 0.08 (14%) in RPBE. Ours end where one more molecule binds by under 30 kT, partly at assumed temperatures, and Cl's and Br's were 56% and 31% too dense in rev-vdW-DF2, though slow sticking may limit the measured ones. Against 2 measured falls of binding with coverage on Ru, the mean absolute error was 0.18 eV (41% of the mean size) in rev-vdW-DF2, 0.15 (34%) in r²SCAN+rVV10, 0.18 (40%) in optB88-vdW and 0.07 (16%) in RPBE. So rev-vdW-DF2 met our pass mark (20% in the layers, and 0.2 eV and 50% in the falls). No measured case was of a large ligand, or on Mo or a compound.", "For 42 random fragments and faces, a search twice as long from another seed differed by 0.010 eV a copy on average over 216 counts (4% of their mean change with coverage), and 0.24 at worst, where no atom of the slab had moved by over 0.8 Å. Where one had, it was 0.037 eV a copy on average over 69 counts (11% of their mean change with coverage), and 0.23 at worst.", "In 54 random cases with no spin in the narrower cells, VASP's r²SCAN+rVV10 gave the changes in a copy's mean energy with coverage within 0.011 eV of this program's on average (2.4% of their mean size), and 0.05 eV at worst."], "search": "At each count the learned potential PET-MAD began 80 to 112 relaxations, of ordered and random arrangements and of changes to the lowest. Another learned potential also ranked the lowest, with short anneals. DFT relaxed up to 4 of each count, and a lower one may exist.", "reaction": "tmeda(g) → tmeda*", "how_to_read": "A further copy's energy is the mean for those added since the row before. Structures have z from the clean slab's highest atom, and leave out H. Distances between copies leave out H.", "clean_face_in_rev-vdW-DF2": {"sides_Å": [[15.23, 0.0], [-4.75, 11.38]], "repeats_of_its_smallest_cell": 6, "work_function_eV": 5.02, "highest_atoms_Å": "Si 7.90 1.00 -1.63; Si 7.28 8.59 -1.63; Si 0.29 1.00 -1.63; Si -0.33 8.59 -1.63; Si 3.78 4.80 -1.63; Si 11.40 4.80 -1.63; Si 8.27 4.17 -1.63; Si 12.39 0.38 -1.63; Si 0.66 4.17 -1.63; Si 4.78 0.38 -1.63; Si 4.15 7.96 -1.63; Si 11.76 7.96 -1.63; Ni 6.05 4.98 -1.65; Ni 10.17 1.19 -1.65; Ni -1.56 4.98 -1.65; Ni 2.56 1.19 -1.65; Ni 1.94 8.78 -1.65; Ni 9.55 8.78 -1.65; Ni 4.78 2.65 -1.65; Ni 4.16 10.24 -1.65; Ni 12.39 2.65 -1.65; Ni -3.46 10.24 -1.65; Ni 0.66 6.44 -1.65; Ni 8.27 6.44 -1.65; Si 6.66 6.65 -0.01; Si 10.78 2.85 -0.01; Si -0.95 6.65 -0.01; Si 3.17 2.85 0.00; Si 2.54 10.44 0.00; Si 10.15 10.44 -0.01; Si 6.39 3.39 0.00; Si 5.76 10.98 0.00; Si -1.22 3.39 0.00; Si -1.85 10.98 0.00; Si 2.27 7.19 0.00; Si 9.88 7.18 0.00; Ni 8.53 2.56 -0.10; Ni 7.90 10.15 -0.10; Ni 0.92 2.56 -0.10; Ni 0.29 10.15 -0.10; Ni 4.41 6.36 -0.10; Ni 12.02 6.36 -0.10; Ni 9.77 4.92 -0.10; Ni 13.89 1.12 -0.10; Ni 2.16 4.92 -0.09; Ni 6.28 1.13 -0.09; Ni 5.65 8.71 -0.10; Ni -1.96 8.71 -0.10"}, "layers": [{"copies": 1, "per_nm²": 0.6, "each_further_copy_eV": {"rev-vdW-DF2": -2.01, "r²SCAN+rVV10": -2.34, "optB88-vdW": -1.94, "signs": "agree"}, "in_rev-vdW-DF2": {"copies_by_their_bonds": {"N to 1 Si (×2)": 1}, "bonds_to_the_slab_Å": {"N–Si": "2.09 to 2.14"}, "mean_bader_charge_e": -0.05, "work_function_eV": 3.48, "largest_move_of_a_slab_atom_Å": 0.51, "structure_Å": "C 9.13 9.24 2.56; N 9.97 10.41 2.17; C 9.42 11.61 2.87; C 11.38 10.14 2.56; C 12.25 11.40 2.48; N 13.65 11.10 2.09; C 14.49 12.28 2.41; C 14.21 9.94 2.83"}}, {"copies": 2, "per_nm²": 1.2, "each_further_copy_eV": {"rev-vdW-DF2": -1.33, "r²SCAN+rVV10": -1.65, "optB88-vdW": -1.38, "signs": "differ, but only by RPBE's"}, "mean_of_all_copies_eV": {"rev-vdW-DF2": -1.67, "r²SCAN+rVV10": -2.0, "optB88-vdW": -1.66}, "in_rev-vdW-DF2": {"copies_by_their_bonds": {"N to 1 Si (×2)": 1, "N to 1 Ni; N to 1 Si": 1}, "bonds_to_the_slab_Å": {"N–Ni": "2.24", "N–Si": "2.12 to 2.17"}, "to_the_nearest_other_copy_Å": "3.58", "mean_bader_charge_e": -0.08, "work_function_eV": 2.69, "largest_move_of_a_slab_atom_Å": 0.7, "structure_Å": "C -6.19 9.22 2.54; N -5.33 10.38 2.18; C -5.87 11.58 2.88; C -3.93 10.09 2.56; C -3.06 11.33 2.47; N -1.66 11.03 2.08; C -0.82 12.20 2.38; C -1.10 9.87 2.82; C 2.81 5.85 3.02; N 4.01 6.53 2.50; C 4.05 7.90 3.05; C 5.24 5.82 2.94; C 5.30 4.42 2.31; N 6.68 3.84 2.07; C 6.93 2.69 2.97; C 7.80 4.79 2.28"}}, {"copies": 3, "per_nm²": 1.7, "each_further_copy_eV": {"rev-vdW-DF2": -0.9, "r²SCAN+rVV10": -0.97, "optB88-vdW": -1.14, "signs": "differ, but only by RPBE's"}, "mean_of_all_copies_eV": {"rev-vdW-DF2": -1.41, "r²SCAN+rVV10": -1.66, "optB88-vdW": -1.49}, "in_rev-vdW-DF2": {"copies_by_their_bonds": {"N to 1 Ni": 2, "N to 1 Si (×2)": 1}, "bonds_to_the_slab_Å": {"N–Ni": "2.22 to 2.25", "N–Si": "2.11 to 2.15"}, "to_the_nearest_other_copy_Å": "3.48 to 3.65", "mean_bader_charge_e": -0.05, "work_function_eV": 2.8, "largest_move_of_a_slab_atom_Å": 0.78, "structure_Å": "C 14.70 4.19 3.62; N 13.42 3.51 3.75; C 13.24 2.99 5.10; C 12.33 4.40 3.36; C 10.99 3.68 3.29; N 9.92 4.42 2.57; C 8.66 3.69 2.80; C 9.76 5.77 3.13; C -6.06 9.23 2.52; N -5.26 10.43 2.16; C -5.84 11.60 2.86; C -3.85 10.19 2.55; C -3.00 11.46 2.45; N -1.59 11.18 2.07; C -0.78 12.40 2.34; C -1.00 10.06 2.85; C 6.27 9.11 5.08; N 5.75 9.45 3.76; C 5.34 10.85 3.73; C 4.64 8.60 3.35; C 5.05 7.13 3.25; N 4.12 6.28 2.47; C 4.62 4.89 2.56; C 2.76 6.32 3.06"}}, {"copies": 4, "per_nm²": 2.3, "each_further_copy_eV": {"rev-vdW-DF2": -0.29, "r²SCAN+rVV10": -0.28, "optB88-vdW": -0.67, "signs": "differ, but only by RPBE's"}, "mean_of_all_copies_eV": {"rev-vdW-DF2": -1.13, "r²SCAN+rVV10": -1.31, "optB88-vdW": -1.28}, "in_rev-vdW-DF2": {"copies_by_their_bonds": {"N to 1 Si": 4}, "bonds_to_the_slab_Å": {"N–Si": "2.20 to 2.26"}, "to_the_nearest_other_copy_Å": "3.34 to 3.65", "mean_bader_charge_e": -0.06, "work_function_eV": 2.65, "largest_move_of_a_slab_atom_Å": 0.14, "structure_Å": "C 11.92 0.32 4.03; N 12.25 1.67 4.50; C 11.98 1.80 5.92; C 13.63 2.03 4.20; C 13.90 2.27 2.71; N 13.70 3.66 2.20; C 14.76 4.58 2.68; C 12.39 4.21 2.61; C 4.77 6.34 4.09; N 5.06 5.04 4.69; C 5.10 5.14 6.14; C 4.10 4.02 4.27; C 4.07 3.87 2.75; N 3.58 2.55 2.26; C 2.30 2.17 2.90; C 4.56 1.48 2.54; C -0.81 8.67 4.00; N -0.01 9.73 4.60; C -0.14 9.72 6.05; C 1.40 9.66 4.22; C 1.55 9.78 2.70; N 2.89 10.18 2.18; C 3.33 11.50 2.69; C 3.90 9.17 2.54; C 10.81 7.98 2.74; N 9.54 7.45 2.19; C 8.43 8.36 2.55; C 9.25 6.07 2.69; C 8.97 5.93 4.19; N 9.38 4.61 4.67; C 9.21 4.53 6.11; C 8.68 3.53 4.00"}}], "denser_layers": "With 6 copies DFT's relaxations left no such layer: a copy rose out of contact with the slab (4 starts). So the last row is where the search ended, and a real layer may saturate before or after it.", "whether_the_methods_agree_on_further_copies": {"margin_eV": 0.05, "on_each_member's_sign": {"agree": 1, "disagree": 3}, "on_each_pair's_order": {"agree": 5, "disagree": 1}}, "run_times": ["a search for a fragment's layers with the learned potential PET-MAD (264 atoms): 7,683 s on 16 vCPUs (Intel Xeon).", "anneals by molecular dynamics, and relaxations with a learned potential, and not DFT, 5 runs (144 to 264 atoms): 143 to 168 s each on one shared H100.", "relaxations with a learned potential, and not DFT, 5 runs (144 to 264 atoms): 2 to 10 s each on one shared H100.", "rev-vdW-DF2 relaxation of a slab in our DFT code, 22 runs (120 to 264 atoms): 128 to 2,225 s each on 16 vCPUs (AMD EPYC, Intel Xeon).", "rev-vdW-DF2 single point on a slab in our DFT code, with a search for lower electronic states, 3 runs (120 to 144 atoms): 47 to 2,034 s each on 16 vCPUs (AMD EPYC, Intel Xeon).", "r²SCAN+rVV10 single point on a slab in our DFT code, with a search for lower electronic states, 4 runs (120 to 192 atoms): 482 to 1,125 s each on 16 vCPUs (AMD EPYC, Intel Xeon).", "optB88-vdW single point on a slab in our DFT code, with a search for lower electronic states, 4 runs (120 to 192 atoms): 124 to 538 s each on 16 vCPUs (AMD EPYC, Intel Xeon).", "RPBE single point on a slab in our DFT code, with a search for lower electronic states, 4 runs (120 to 192 atoms): 61 to 278 s each on 16 vCPUs (AMD EPYC, Intel Xeon).", "a run of our DFT code that needed more memory, 2 runs (168 to 192 atoms): 396 to 1,351 s each on 16 vCPUs (AMD EPYC, Intel Xeon).", "rev-vdW-DF2 single point on a slab in our DFT code, with a search for lower electronic states, 3 runs (168 to 216 atoms): 269 to 1,002 s each on 32 vCPUs (AMD EPYC, Intel Xeon).", "r²SCAN+rVV10 single point on a slab in our DFT code, with a search for lower electronic states (216 atoms): 360 s on 32 vCPUs (Intel Xeon).", "optB88-vdW single point on a slab in our DFT code, with a search for lower electronic states (216 atoms): 133 s on 32 vCPUs (AMD EPYC).", "RPBE single point on a slab in our DFT code, with a search for lower electronic states (216 atoms): 50 s on 32 vCPUs (AMD EPYC)."]}